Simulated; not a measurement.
{"formula": "YPuBr6", "space_group": "C2", "property": "magnetic ground state among collinear orders", "method": {"name": "r²SCAN+rVV10", "program": "dft", "known_error": "On compounds of Ce, Yb and the actinides in our tests, it told rightly whether a magnet has a net moment or is an antiferromagnet in 29 of 41, and gave moments to 30 of 43 that have no magnetic order."}, "notes": ["The moments are spins alone, and a site's is that within a sphere whose radius is about 0.4 of its atom's shortest bond.", "The values with spin–orbit coupling rest on a further run, with no atom moved and the spins started along c. All the others leave it out. A small change in an actinide's spin doesn't show that the coupling matters little.", "A partly filled 5f shell has several states in r²SCAN, and a calculation can end in one that is up to 0.1 eV per atom above the lowest, with another gap and another ranking of the magnetic orders.", "The moments on plutonium are the spins alone, without the orbital moment, which opposes the spin and is usually as large or larger. The real moments on plutonium, and their order, may be quite different, or they may vanish. With five 5f electrons plutonium's real moment is about 1 μB at most, and with six it is zero, so a larger spin here doesn't mean a larger real moment.", "r²SCAN puts the filled 5f levels of plutonium too high and the empty ones too low, so the real gap may be much wider than r²SCAN's, as it was by 1.5 to 2 eV in our tests of three dioxides.", "With spin–orbit coupling a gap in r²SCAN+rVV10 is usually too narrow, so it needn't be nearer the real one than the gap without."], "caution": "Some of these results are doubtful; see the notes after them.", "values": {"magnetic_order": "antiferromagnetic", "kind_of_order_is_decided_in_this_method": false, "net_moment_μB_per_formula_unit": 0.0, "site_moments_μB": {"Pu": [4.8, -4.8]}, "with_spin_orbit": {"sizes_of_spin_moments_μB": {"Pu": 4.63}}, "without_it_on_the_same_k_points": {"sizes_of_spin_moments_μB": {"Pu": 4.8}}, "list_of_orders": [{"order": "parallel spins", "energy_meV_per_magnetic_atom": 0}, {"order": "spins opposed in none of the Pu–Pu pairs at 6.74 Å, half at 7.18 Å and 1/4 at 7.23 Å", "energy_meV_per_magnetic_atom": 0.1}, {"order": "spins opposed in none of the Pu–Pu pairs at 6.74 Å, none at 7.18 Å and all at 7.23 Å", "energy_meV_per_magnetic_atom": 0.1}, {"order": "spins opposed in all of the Pu–Pu pairs at 6.74 Å, none at 7.18 Å and none at 7.23 Å", "energy_meV_per_magnetic_atom": 0.1}, {"order": "the ground state's order (spins opposed in none of the Pu–Pu pairs at 6.74 Å, all at 7.18 Å and half at 7.23 Å)", "energy_meV_per_magnetic_atom": 3.7}]}, "structure": {"cell": {"a": 7.199, "b": 12.517, "c": 6.746, "beta": 110.86}, "sites": [["Y", "2a", 0, 0, 0], ["Pu", "2a", 0, 0.3324, 0], ["Br", "4c", 0.2316, 0.1614, 0.2564], ["Br", "4c", 0.2396, 0.996, 0.753], ["Br", "4c", 0.2504, 0.3413, 0.7509]], "relaxed_in": "r²SCAN+rVV10", "starting_structure": "a calculated one from the Open Quantum Materials Database"}, "ground_state": {"method": "r²SCAN+rVV10", "program": "dft", "energy_above_hull_meV_per_atom": 25}, "notes_on_the_results": {"notes": ["By their coarse meshes of k-points, the list's energies can be several meV off.", "The magnetic order is undecided, since the lowest states are too close to rank with confidence. One of them has a net moment of 5.0 μB per formula unit, and the values are for another. Spins are parallel out to 6.75 Å, and opposed in all of the Pu–Pu pairs at 7.20 Å and in half at 7.22 Å. The spins form alternating (110) layers, 5.9 Å apart. With its spins parallel, the net moment is 5.00 μB per formula unit, which counts the spin outside the spheres too.", "This is the lowest state found from seven collinear starts. The list's distances and energies, per Pu, are from rougher runs with fewer k-points, on the structure relaxed from parallel spins. With the two compared states relaxed and with the full k-points, this state lies 0.5 meV per Pu below parallel spins. The list leaves out further states, from +0.2 up.", "In its magnetic order, a distortion shifts atoms by up to 0.01 Å, which is averaged out in the structure that is given."]}}